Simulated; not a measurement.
{"formula": "Ba2Ga6O11", "space_group": "Pnnm", "property": "spin–orbit splittings at the band edges", "method": {"name": "r²SCAN with spin–orbit coupling", "program": "dft", "known_error": "In our tests on 11 semiconductors with no atom heavier than tellurium, r²SCAN's split-off energies were typically 5% under the measured ones (in Carrier and Wei, arXiv:cond-mat/0403409), while its gaps are usually too narrow, and its spin splittings have had only one test against measurement (Sakano et al., arXiv:1205.3005)."}, "notes": ["The bands, and so the gap, were made self-consistent with spin–orbit coupling, with no atom moved.", "The crystal has an inversion, which with time reversal keeps every level twofold, so no band's spins are split.", "Coordinates of k are in the reciprocal axes of the conventional cell.", "The remaining notes are on the crystal's structure and ground state.", "The gap in r²SCAN is typically 20 to 30% too narrow, by our tests."], "structure": {"cell": {"a": 5.096, "b": 22.998, "c": 8.805}, "sites": [["Ba", "4g", 0.0335, 0.155, 0], ["Ba", "4g", 0.3936, 0.6402, 0], ["Ga", "2a", 0, 0, 0], ["Ga", "2c", 0, 0.5, 0], ["Ga", "4e", 0, 0, 0.3328], ["Ga", "8h", 0.0103, 0.4272, 0.3207], ["Ga", "8h", 0.1137, 0.2868, 0.2058], ["O", "4g", 0.0605, 0.2989, 0], ["O", "4g", 0.3275, 0.0546, 0], ["O", "4g", 0.3279, 0.456, 0], ["O", "8h", 0.0063, 0.6529, 0.3208], ["O", "8h", 0.0278, 0.7835, 0.2632], ["O", "8h", 0.1442, 0.951, 0.1633], ["O", "8h", 0.1777, 0.548, 0.1576]], "relaxed_in": "r²SCAN", "starting_structure": "a calculated one from the Materials Project"}, "values": {"r²SCAN_gap_without_the_coupling_eV": 3.49, "r²SCAN_gap_with_the_coupling_eV": 3.49, "valence_top_at": "near k = (0.17, 0.5, 0.5)", "conduction_bottom_at": "Γ", "valence_spin_splitting_meV": 0, "valence_spin_splitting_coefficient_α_eV_Å": 0, "conduction_spin_splitting_meV": 0, "conduction_spin_splitting_coefficient_α_eV_Å": 0}, "ground_state": {"method": "r²SCAN", "program": "dft", "energy_above_hull_meV_per_atom": 0, "magnetic_order": "none"}, "notes_on_the_results": {"notes": ["Without the coupling, neither edge is a threefold level that lies clear of the other bands, so no split-off energy is given."]}, "run_times": {"this_property": ["r²SCAN+SOC single point with band energies (76 atoms, 15 k-points, with a search for the band edges over many further k-points): 1.7 min on 16 vCPUs (AMD EPYC)."]}}